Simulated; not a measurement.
{"formula": "RhBO3", "space_group": "R-3c", "property": "orbital make-up of the electronic states", "method": {"name": "r²SCAN, with Löwdin's projections of the states", "program": "our DFT code", "known_error": "In our tests on 61 crystals, our DFT code and VASP agreed within 0.05 eV on a centre and 1 point on a share nine times in ten, but another choice of orbitals often changes a share by 10 to 60% of itself, and typically moves a centre by 0.1 eV, or by 0.3 for an early metal's d and 0.7 for a metal's p."}, "notes": ["Our DFT code projects the states on free atoms' orbitals, made orthogonal by Löwdin's method, and our own script averages over energy, so counts and shares are approximate.", "A shell's centre is the mean energy of the middle 80% of its filled states, over all its element's atoms, and its marks are the means around their 10% and 90% points. Its count includes its share of the bonds, so a formally empty shell has one too.", "What a shell has below the lowest energy that is counted, as in the 2s bands of N, O and F, is left out, so its count can be short.", "Energies are from the valence-band top, and states are counted down to −12 eV. A shell may have gaps between its marks, so its centre is a mean and needn't be a level. Weight in a distant band can pull a mark far out, and the centre too.", "The shares of the highest filled and the lowest empty state are means over any states that are degenerate with them. Those within 0.3 eV can differ, since a flatter band nearby can outweigh that state.", "The rest of the states lies in shells that aren't named, such as most elements' outer s, or in no orbital, as between the atoms. Most metals' empty p shells aren't projected on, so their neighbours' counts and shares take in part of that weight.", "The remaining notes are on the crystal's structure and ground state.", "In our tests on compounds of Rh, Ir, Pd, Pt or Au with oxygen or a halogen, the gap in r²SCAN was typically 30 to 50% narrower than HSE06's, which may itself be too wide."], "structure": {"cell": {"a": 4.651, "c": 14.433}, "sites": [["Rh", "6b", 0, 0, 0], ["B", "6a", 0, 0, 0.25], ["O", "18e", 0.295, 0, 0.25]], "relaxed_in": "r²SCAN", "starting_structure": "a calculated one from the Materials Cloud three-dimensional crystals database, as copied in the data set Massive Atomic Diversity"}, "values": {"filled_shells": {"Rh 4d": {"electrons_per_atom": 7.3, "centre_eV": -2.35, "lower_mark_eV": -7.0, "upper_mark_eV": -0.3}, "B 2p": {"electrons_per_atom": 1.0, "centre_eV": -6.48, "lower_mark_eV": -7.9, "upper_mark_eV": -2.2}, "O 2p": {"electrons_per_atom": 4.9, "centre_eV": -5.12, "lower_mark_eV": -8.0, "upper_mark_eV": -1.9}}, "shares_within_0.3_eV_of_the_valence_band_top_percent": {"Rh 4d": 62, "O 2p": 35, "B 2p": 2, "the rest": 2}, "shares_within_0.3_eV_of_the_conduction_band_bottom_percent": {"Rh 4d": 69, "O 2p": 16, "B 2p": 1, "the rest": 14}, "shares_of_the_highest_filled_state_percent": {"Rh 4d": 56, "O 2p": 42, "B 2p": 1, "the rest": 1}, "shares_of_the_lowest_empty_state_percent": {"Rh 4d": 73, "O 2p": 11, "the rest": 16}}, "ground_state": {"method": "r²SCAN", "program": "our DFT code", "energy_above_hull_meV_per_atom": 0, "magnetic_order": "none"}, "run_times": {"this_property": ["Our DFT code, r²SCAN single point with density of states (10 atoms, 7×7×7 k-mesh, 14×14×14 k-mesh for the density of states): 9 s on 16 vCPUs (Intel Xeon)."]}}